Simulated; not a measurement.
{"formula": "WNi5Rh2", "space_group": "C2/m", "property": "electric field gradients and quadrupole couplings", "method": {"name": "r²SCAN", "program": "our DFT code", "known_error": "In our tests on 74 crystals, none a known magnet or with a U, 83 quadrupole couplings lay typically 10% from the measured ones, but small ones can be far off, and in four salts with nearly degenerate d orbitals Fe's Mössbauer splittings were mostly 1.6 to 3 times too large."}, "notes": ["The gradients are for atoms at rest. Vzz is the tensor's principal value of largest size. A coupling is the size of eQVzz/h, for the isotope's tabulated quadrupole moment Q (Stone, IAEA, INDC(NDS)-0833, 2021). A site's number counts its element's sites in the structure's order.", "Spin–orbit coupling is left out, which can move the gradients at and beside W. In our tests it moved some heavy elements' by next to nothing, and Bi's in Bi₂Se₃ by over half.", "We haven't compared a gradient at W with measurement, so the known error doesn't cover it.", "The gradients are those of the magnetic state, whose order, uneven filling of the orbitals or slight distortion can give a site a gradient or an asymmetry that the structure's symmetry forbids. Where it makes a site's atoms differ, the largest is given. An NQR line leaves out the hyperfine field of that order, which would split it.", "The remaining notes are on the crystal's structure and ground state.", "r²SCAN can give a metal moments that are too large, or that the real one lacks, and can choose the wrong order."], "caution": "Some of these results are doubtful; see the notes after them.", "structure": {"cell": {"a": 8.188, "b": 3.607, "c": 7.278, "beta": 116.36}, "sites": [["W", "2a", 0, 0, 0], ["Ni", "2c", 0, 0, 0.5], ["Ni", "4i", 0.2483, 0, 0.8707], ["Ni", "4i", 0.2533, 0, 0.3804], ["Rh", "4i", 0.4991, 0, 0.7495]], "relaxed_in": "r²SCAN", "starting_structure": "a calculated one from the Alexandria database"}, "values": {"sites": {"W": {"Vzz_1e21_V_per_m2": 8.63, "asymmetry": 0.03}, "Ni1": {"Vzz_1e21_V_per_m2": 4.96, "asymmetry": 0.08, "Vzz_axis": "at 38° to its shortest bond (to Ni)", "isotope": "61Ni", "quadrupole_coupling_size_MHz": 19.4, "highest_NQR_line_MHz": 9.73}, "Ni2": {"Vzz_1e21_V_per_m2": -0.67, "asymmetry": 0.37, "Vzz_axis": "at 17° to its shortest bond (to Ni)", "isotope": "61Ni", "quadrupole_coupling_size_MHz": 2.63, "highest_NQR_line_MHz": 1.34}, "Ni3": {"Vzz_1e21_V_per_m2": -1.35, "asymmetry": 0.1, "Vzz_axis": "at 83° to its shortest bond (to Ni)", "isotope": "61Ni", "quadrupole_coupling_size_MHz": 5.28, "highest_NQR_line_MHz": 2.64}, "Rh": {"Vzz_1e21_V_per_m2": -3.74, "asymmetry": 0.07}}}, "ground_state": {"method": "r²SCAN", "program": "our DFT code", "energy_above_hull_meV_per_atom": 95, "magnetic_order": "antiferromagnetic", "kind_of_order_is_decided_in_this_method": false}, "notes_on_the_results": {"notes": ["By Löwdin's projections, Ni1's d orbitals hold 8.78 electrons, and dxy + dx²−y² − (dxz + dyz)/2 − dz² is +0.14, with z along the axis of Vzz; Ni2's d orbitals hold 8.80 electrons, and dxy + dx²−y² − (dxz + dyz)/2 − dz² is −0.04, with z along the axis of Vzz; Ni3's d orbitals hold 8.76 electrons, and dxy + dx²−y² − (dxz + dyz)/2 − dz² is −0.03, with z along the axis of Vzz. These counts move charge from anions to cations, so they compare only between sites with like neighbours, and to about 0.03 electron. A positive imbalance makes Vzz more positive, but uneven p orbitals, which aren't counted, often outweigh it.", "The gradient at Ni1, Ni2 and Ni3 is less sure than the known error says. In our repeats of gradients over 0.3 × 10²¹ V/m² that passed our other checks, our DFT code's and VASP's sizes differed by over a quarter at 17 of 48 sites of Ni and 12 of 44 of Ir, against 4% of all others.", "At W and Rh, a coarser mesh of k-points may change the gradient by up to a quarter, or by 0.04 × 10²¹ V/m² where it is small.", "The remaining notes are on the crystal's structure and ground state.", "The magnetic order is undecided, since the lowest states are too close to rank with confidence."]}, "run_times": {"this_property": ["Our DFT code, r²SCAN single point with electric field gradients, 2 runs (16 atoms, spin-polarised): 3.6 min (480 k-points) and 6.7 min (1,152 k-points) on 16 vCPUs (Intel Xeon).", "Our DFT code, r²SCAN single point (16 atoms, 480 k-points, spin-polarised): 6.0 min on 16 vCPUs (Intel Xeon).", "Together these used 4.3 vCPU-hours."]}}